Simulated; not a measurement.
{"formula": "Y2AgAu3Al4", "space_group": "P-4m2", "property": "orbital make-up of the electronic states", "method": {"name": "r²SCAN, with Löwdin's projections of the states", "program": "our DFT code", "known_error": "In our tests on 61 crystals, our DFT code and VASP agreed within 0.05 eV on a centre and 1 point on a share nine times in ten, but another choice of orbitals often changes a share by 10 to 60% of itself, and typically moves a centre by 0.1 eV, or by 0.3 for an early metal's d and 0.7 for a metal's p."}, "notes": ["Our DFT code projects the states on free atoms' orbitals, made orthogonal by Löwdin's method, and our own script averages over energy, so counts and shares are approximate.", "A shell's centre is the mean energy of the middle 80% of its filled states, over all its element's atoms, and its marks are the means around their 10% and 90% points. Its count includes its share of the bonds, so a formally empty shell has one too.", "Energies are from the Fermi level, and states are counted down to −12 eV, or −17 for Y 4d and Al 3p. A shell may have gaps between its marks, so its centre is a mean and needn't be a level. Weight in a distant band can pull a mark far out, and the centre too.", "Densities of states are of both spins, and are converged to about 5%, except beside narrow peaks and in dips. Those at the Fermi level are averaged over about 0.1 eV, so beside a steep edge they take in its tail.", "The rest of the states lies in shells that aren't named, such as most elements' outer s, or in no orbital, as between the atoms. Most metals' empty p shells aren't projected on, so their neighbours' counts and shares take in part of that weight.", "The d shell of Y is wide enough to take in part of the neighbours' states, so its weight in the filled states and at the Fermi level can be too high.", "These states are calculated without spin–orbit coupling, which would split Au 5d."], "structure": {"cell": {"a": 4.289, "c": 10.596}, "sites": [["Y", "2g", 0, 0.5, 0.2508], ["Ag", "1a", 0, 0, 0], ["Au", "1b", 0.5, 0.5, 0], ["Au", "2g", 0, 0.5, 0.6336], ["Al", "1c", 0.5, 0.5, 0.5], ["Al", "1d", 0, 0, 0.5], ["Al", "2g", 0, 0.5, 0.8659]], "relaxed_in": "r²SCAN", "starting_structure": "a calculated one from the Alexandria database"}, "values": {"filled_shells": {"Y 4d": {"electrons_per_atom": 2.1, "centre_eV": -2.18, "lower_mark_eV": -6.6, "upper_mark_eV": -0.2}, "Ag 4d": {"electrons_per_atom": 9.7, "centre_eV": -5.6, "lower_mark_eV": -6.7, "upper_mark_eV": -4.4}, "Au 5d": {"electrons_per_atom": 9.5, "centre_eV": -5.67, "lower_mark_eV": -6.7, "upper_mark_eV": -4.4}, "Al 3p": {"electrons_per_atom": 2.5, "centre_eV": -3.22, "lower_mark_eV": -7.1, "upper_mark_eV": -0.5}}, "states_at_the_fermi_level_per_eV_per_atom": 0.41, "mean_states_per_eV_per_atom_in_ranges_from_the_fermi_level": {"−1.5 to 0 eV": 0.49, "−0.3 to 0 eV": 0.43, "0 to 0.3 eV": 0.41, "0 to 1.5 eV": 0.33}, "shares_at_the_fermi_level_percent": {"Y 4d": 40, "Al 3p": 37, "Au 5d": 7, "Ag 4d": 2, "the rest": 14}, "states_at_the_fermi_level_per_eV_per_atom_of_its_element": {"Y 4d": 0.82, "Ag 4d": 0.072, "Au 5d": 0.088, "Al 3p": 0.38}}, "ground_state": {"method": "r²SCAN", "program": "our DFT code", "energy_above_hull_meV_per_atom": 0, "magnetic_order": "none"}, "notes_on_the_results": {"notes": ["Within 1.5 eV of the Fermi level the density of states, per eV and atom and averaged over about 0.1 eV, is highest (0.61) at −0.85 eV. It stays above half of that from −2.08 to +0.53 eV, which reaches beyond those 1.5 eV. Within 1.5 eV of the Fermi level it is lowest (0.26) at +1.40 eV."]}, "run_times": {"this_property": ["Our DFT code, r²SCAN single point with density of states (10 atoms, 256 k-points, 1,575-point k-mesh for the density of states): 26 s on 16 vCPUs (AMD EPYC)."]}}